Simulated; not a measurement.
{"formula": "K2MnBr4", "space_group": "P2_1/m", "property": "relaxed structure and formation energy", "method": {"name": "r²SCAN+U+rVV10 (U = 1.7 eV on Mn)", "program": "dft", "known_error": "On oxides and halides with a U in our tests, it missed measured formation enthalpies by 0.03 eV per atom and volumes by 2% on average. Its competing phases and elements may have used any of our builds. Put on one zero, their energies agreed within 0.13 meV per atom in nine of ten, but about one magnetic run in fifty ended in another state."}, "notes": ["A learned potential took the relaxation's first steps, and DFT finished it. No distortion of lower symmetry was looked for, except any that an order of spins or orbitals brings, so the crystal may be unstable against one.", "The hull is built from a list of measured and predicted phases of these elements, in the same method. Most of those were relaxed by a learned potential and then loosely by DFT, which in a few left the potential's cell as it was.", "The energies of the metals with a U, and of O₂, F₂ and Cl₂, each have a shift that is fitted to measured formation enthalpies.", "A label such as K1 counts that element's sites, in the structure's order.", "The formation energy is relative to bcc K, Mn's fitted energy and solid Br₂.", "Its gap is called direct or indirect in the zone of the magnetic cell, which is twice as large as the crystal's primitive cell and folds its bands.", "In our tests on five chlorides and bromides, the gap in r²SCAN with a U was up to 1.5 eV too narrow.", "r²SCAN+U+rVV10 can choose the wrong magnetic order, or give one to a crystal that really has none."], "structure": {"cell": {"a": 7.398, "b": 7.396, "c": 8.925, "beta": 108.2}, "sites": [["K", "2e", 0.2182, 0.25, 0.0554], ["K", "2e", 0.2577, 0.25, 0.5639], ["Mn", "2e", 0.7687, 0.25, 0.1978], ["Br", "2e", 0.5761, 0.25, 0.3819], ["Br", "2e", 0.5804, 0.25, 0.9115], ["Br", "4f", -0.0025, 0.4937, 0.7415]], "relaxed_in": "r²SCAN+U+rVV10 (U = 1.7 eV on Mn)", "before_relaxation": {"source": "a calculated one, made by putting other elements into a structure from the Materials Project or the Crystallography Open Database and relaxing it with the learned potential PET-OMat", "space_group": "P2_1/m", "cell": {"a": 7.566, "b": 7.788, "c": 9.199, "beta": 108.01}, "sites": [["K", "2e", 0.2106, 0.25, 0.0517], ["K", "2e", 0.2601, 0.25, 0.5652], ["Mn", "2e", 0.7645, 0.25, 0.197], ["Br", "2e", 0.5683, 0.25, 0.3693], ["Br", "2e", 0.5829, 0.25, 0.9215], ["Br", "4f", 0.0125, 0.5021, 0.7438]]}}, "values": {"formation_energy_eV_per_atom": -1.654, "energy_above_hull_meV_per_atom": 34, "band_gap_eV": 4.25, "gap_is_direct": true, "least_direct_gap_eV": 4.25, "density_g_per_cm3": 3.24, "volume_Å3_per_atom": 33.14, "magnetic_order": "antiferromagnetic", "kind_of_order_is_decided_in_this_method": true, "net_moment_μB_per_formula_unit": 0.0, "dimensions_of_bonding": 3, "is_polar": false, "nearest_neighbours_Å": {"Mn–Br": 2.49, "K–Br": 3.25}, "neighbours": {"K1": "8 Br (6 at 3.27 to 3.35 and 2 at 3.96 Å) and 2 Mn at 3.87 and 3.91 Å [1 more Br at 4.49 Å]", "K2": "8 Br (6 at 3.25 to 3.37 and 2 at 3.88 Å)", "Mn": "4 Br (1 at 2.49, 1 at 2.50 and 2 at 2.51 Å) [MnBr₄ tetrahedron, angles 98 to 115°]", "Br1": "1 Mn at 2.49 Å and 4 K (1 at 3.25, 1 at 3.27 and 2 at 3.88 Å)", "Br2": "1 Mn at 2.50 Å and 4 K (1 at 3.27, 1 at 3.31 and 2 at 3.96 Å)", "Br3": "1 Mn at 2.51 Å and 4 K (1 at 3.30, 1 at 3.35 and 2 at 3.37 Å)"}, "lowest_mixture_of_other_formulas": [{"formula": "K4MnBr6", "space_group": "R-3c", "share_of_atoms": 0.524, "formation_energy_eV_per_atom": -1.795, "structure_is_from": "the Materials Project"}, {"formula": "KMnBr3", "space_group": "Pnma", "share_of_atoms": 0.476, "formation_energy_eV_per_atom": -1.572, "structure_is_from": "the Materials Project"}], "energy_above_that_mixture_meV_per_atom": 34}, "notes_on_the_results": {"notes": ["The lowest orders that were compared lie within 1 meV per magnetic atom of each other, so in this method the crystal would order only below about 10 K, if at all, unless other pairs of spins couple more strongly.", "Another structure of this formula, one built by analogy in space group I4/mmm, lies 4 meV per atom above the crystal, which counts as a tie, and its volume is about 2% smaller.", "Occupations of the d shells' natural orbitals, out of 1 for each spin, with U = 1.7 eV on Mn: Mn, majority 1.00 × 2, 0.99 × 3 and minority 0.09, 0.08, 0.07, 0.04 × 2."]}, "run_times": {"relaxation_and_ground_state": ["The learned potential PET-OMat, first guess at the structure, which DFT may not use (14 atoms): 9 s on 4 vCPUs (AMD EPYC).", "r²SCAN+U+rVV10 single point, 14 runs (spin-polarised): from 6 s (14 atoms, 3×3×3 k-mesh, light settings) to 49 s (28 atoms, 45 k-points) on 16 vCPUs, summing to 3.9 min.", "r²SCAN+U+rVV10 single point, 3 runs (14 atoms, 24 k-points, spin-polarised, light settings): 24 s each on 4 vCPUs (Intel Xeon), summing to 72 s.", "r²SCAN+U+rVV10 relaxation (14 atoms, 3×3×3 k-mesh, spin-polarised, 7 steps): 21 s on 16 vCPUs (Intel Xeon).", "r²SCAN+U+rVV10 single point with band energies, 2 runs (28 atoms, 45 k-points, spin-polarised): 47 s (bands at 7 k-points) and 1.9 min (bands at 76 k-points) on 16 vCPUs (Intel Xeon).", "Together these used 1.9 vCPU-hours."]}}